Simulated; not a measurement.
{"formula": "La4Mg5Ge6", "space_group": "Cmc2_1", "property": "Bader charges", "method": {"name": "r²SCAN, with Bader's analysis of the density", "program": "our DFT code", "known_error": "In our tests on over 100 crystals, our DFT code's and VASP's mean charges of an element differed by 0.01 e in the median, and by about 0.3 e at most, in perchlorates, where our DFT code's match a calculation with all the electrons."}, "notes": ["Sites are numbered by element in the order of the structure's list, and are given only where an element's atoms differ by 0.05 e or more.", "A Bader charge is not an oxidation state: in a salt it's usually smaller, and in an alloy it also counts how the atoms share the space.", "Our own script averages the atoms' charges, and gives any maximum of the density on a bond between two like atoms of a non-metal or metalloid to those atoms.", "Electrons between the atoms, as in an electride, count as an atom's unless the density has a maximum there."], "caution": "The crystal's structure or ground state is in some doubt; see the notes after the results.", "structure": {"cell": {"a": 4.513, "b": 20.185, "c": 16.257}, "sites": [["La", "4a", 0, 0.0118, 0], ["La", "4a", 0, 0.0319, 0.2623], ["La", "4a", 0, 0.1668, 0.8013], ["La", "4a", 0, 0.1764, 0.4426], ["Mg", "4a", 0, 0.1539, 0.1219], ["Mg", "4a", 0, 0.3006, 0.1199], ["Mg", "4a", 0, 0.3413, 0.7622], ["Mg", "4a", 0, 0.3512, 0.4809], ["Mg", "4a", 0, 0.4403, 0.1667], ["Ge", "4a", 0, 0.1147, 0.619], ["Ge", "4a", 0, 0.2233, 0.9802], ["Ge", "4a", 0, 0.2289, 0.2626], ["Ge", "4a", 0, 0.4289, 0.625], ["Ge", "4a", 0, 0.4339, 0.8957], ["Ge", "4a", 0, 0.4447, 0.3501]], "relaxed_in": "r²SCAN", "starting_structure": "a measured one from the Crystallography Open Database"}, "values": {"mean_charges_e": {"La": 1.47, "Mg": 1.5, "Ge": -2.23}, "charges_of_unlike_sites_e": {"La1": 1.49, "La2": 1.34, "La3": 1.53, "La4": 1.51, "Ge1": -2.49, "Ge2": -2.5, "Ge3": -2.52, "Ge4": -2.58, "Ge5": -1.54, "Ge6": -1.73}, "mean_basin_volumes_Å3": {"La": 24.2, "Mg": 7.4, "Ge": 39.3}}, "ground_state": {"method": "r²SCAN", "program": "our DFT code", "energy_above_hull_meV_per_atom": 0, "magnetic_order": "none"}, "notes_on_the_results": {"notes": ["The remaining notes are on the crystal's structure and ground state.", "The ground state's bands, in r²SCAN, touch or overlap only slightly, and that functional can close a real gap."]}, "run_times": {"this_property": ["Our DFT code, r²SCAN single point with Bader charges (30 atoms, 144 k-points): 84 s on 16 vCPUs (AMD EPYC)."]}}